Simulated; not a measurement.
{"formula": "C6H5NO7PbS", "space_group": "P-1", "property": "electric field gradients and quadrupole couplings", "method": {"name": "r²SCAN+rVV10", "program": "dft", "known_error": "In our tests on 74 crystals, 83 quadrupole couplings of various elements lay typically 10% from the measured ones, and within 25% four times in five, though small ones can be far off."}, "notes": ["The gradients are for atoms at rest. Vzz is the tensor's principal value of largest size. A coupling is the size of eQVzz/h, for the isotope's tabulated quadrupole moment Q (Stone, IAEA, INDC(NDS)-0833, 2021). A site's number counts its element's sites in the structure's order.", "Spin–orbit coupling is left out, which can move the gradients at and beside Pb. In our tests it moved some heavy elements' by next to nothing, and Bi's in Bi₂Se₃ by over half.", "We haven't compared a gradient at Pb with measurement, so the known error doesn't cover it.", "Our tests had no ²H, and no ¹⁴N in a molecule. Where water or a CH₃, NH₃ or NH₄ group turns, a measured coupling is an average, and can be far smaller.", "The remaining notes are on the crystal's structure and ground state.", "The gap in r²SCAN+rVV10 is typically 20 to 30% too narrow, by our tests."], "caution": "Some of these results are doubtful; see the notes after them.", "structure": {"cell": {"a": 5.376, "b": 7.051, "c": 12.454, "alpha": 88.55, "beta": 85.86, "gamma": 74.4}, "sites": [["N", "2i", 0.0007, 0.2231, 0.4827], ["H", "2i", 0.0678, 0.8077, 0.7066], ["H", "2i", 0.1702, 0.0895, 0.2149], ["H", "2i", 0.3124, 0.0819, 0.6387], ["H", "2i", 0.3788, 0.4776, 0.438], ["H", "2i", 0.4214, 0.3421, 0.2554], ["Pb", "2i", 0.2027, 0.6914, 0.943], ["C", "2i", 0.0292, 0.7038, 0.41], ["C", "2i", 0.0879, 0.5568, 0.2006], ["C", "2i", 0.1194, 0.2784, 0.7662], ["C", "2i", 0.1527, 0.2069, 0.6626], ["C", "2i", 0.2406, 0.5451, 0.3801], ["C", "2i", 0.2662, 0.4713, 0.2779], ["O", "2i", 0.0184, 0.8586, 0.7798], ["O", "2i", 0.1128, 0.4876, 0.103], ["O", "2i", 0.1705, 0.1019, 0.9539], ["O", "2i", 0.1786, 0.7102, 0.5775], ["O", "2i", 0.2004, 0.0996, 0.4522], ["O", "2i", 0.4629, 0.3023, 0.8973], ["O", "2i", 0.5039, 0.9836, 0.8133], ["S", "2i", 0.3318, 0.1588, 0.8631]], "relaxed_in": "r²SCAN+rVV10", "starting_structure": "a measured one from the Crystallography Open Database"}, "values": {"sites": {"N": {"Vzz_1e21_V_per_m2": -2.46, "asymmetry": 0.4, "Vzz_axis": "at 58° to its shortest bond (to O)", "isotope": "14N", "quadrupole_coupling_size_MHz": 1.22, "highest_NQR_line_MHz": 1.04}, "H1": {"Vzz_1e21_V_per_m2": 3.42, "asymmetry": 0.13, "isotope": "2H", "quadrupole_coupling_size_MHz": 0.237, "highest_NQR_line_MHz": 0.185}, "H2": {"Vzz_1e21_V_per_m2": 3.49, "asymmetry": 0.12, "isotope": "2H", "quadrupole_coupling_size_MHz": 0.241, "highest_NQR_line_MHz": 0.188}, "H3": {"Vzz_1e21_V_per_m2": 2.79, "asymmetry": 0.03, "isotope": "2H", "quadrupole_coupling_size_MHz": 0.193, "highest_NQR_line_MHz": 0.146}, "H4": {"Vzz_1e21_V_per_m2": 2.86, "asymmetry": 0.03, "isotope": "2H", "quadrupole_coupling_size_MHz": 0.198, "highest_NQR_line_MHz": 0.15}, "H5": {"Vzz_1e21_V_per_m2": 2.86, "asymmetry": 0.06, "isotope": "2H", "quadrupole_coupling_size_MHz": 0.197, "highest_NQR_line_MHz": 0.151}, "Pb": {"Vzz_1e21_V_per_m2": 13.0, "asymmetry": 0.13}, "C1": {"Vzz_1e21_V_per_m2": 2.76, "asymmetry": 0.77}, "C2": {"Vzz_1e21_V_per_m2": 2.95, "asymmetry": 0.99}, "C3": {"Vzz_1e21_V_per_m2": -1.64, "asymmetry": 0.6}, "C4": {"Vzz_1e21_V_per_m2": 3.6, "asymmetry": 0.27}, "C5": {"Vzz_1e21_V_per_m2": 3.52, "asymmetry": 0.3}, "C6": {"Vzz_1e21_V_per_m2": 2.25, "asymmetry": 0.3}, "O1": {"Vzz_1e21_V_per_m2": -13.5, "asymmetry": 0.73, "isotope": "17O", "quadrupole_coupling_size_MHz": 8.35, "highest_NQR_line_MHz": 2.31}, "O2": {"Vzz_1e21_V_per_m2": -13.9, "asymmetry": 0.8, "isotope": "17O", "quadrupole_coupling_size_MHz": 8.61, "highest_NQR_line_MHz": 2.35}, "O3": {"Vzz_1e21_V_per_m2": 12.9, "asymmetry": 0.24, "isotope": "17O", "quadrupole_coupling_size_MHz": 7.98, "highest_NQR_line_MHz": 2.37}, "O4": {"Vzz_1e21_V_per_m2": -19.7, "asymmetry": 0.99, "isotope": "17O", "quadrupole_coupling_size_MHz": 12.2, "highest_NQR_line_MHz": 3.24}, "O5": {"Vzz_1e21_V_per_m2": -22.0, "asymmetry": 0.72, "isotope": "17O", "quadrupole_coupling_size_MHz": 13.6, "highest_NQR_line_MHz": 3.76}, "O6": {"Vzz_1e21_V_per_m2": 12.5, "asymmetry": 0.2, "isotope": "17O", "quadrupole_coupling_size_MHz": 7.73, "highest_NQR_line_MHz": 2.3}, "O7": {"Vzz_1e21_V_per_m2": 12.4, "asymmetry": 0.04, "isotope": "17O", "quadrupole_coupling_size_MHz": 7.65, "highest_NQR_line_MHz": 2.3}, "S": {"Vzz_1e21_V_per_m2": 2.12, "asymmetry": 0.97, "isotope": "33S", "quadrupole_coupling_size_MHz": 3.56, "highest_NQR_line_MHz": 2.04}}}, "ground_state": {"method": "r²SCAN+rVV10", "program": "dft", "energy_above_hull_meV_per_atom": 331, "magnetic_order": "none"}, "notes_on_the_results": {"notes": ["By Löwdin's projections, N's p orbital along the axis of Vzz holds 1.13 electrons, and the two across it 1.06 each on average. These counts move charge from anions to cations, so they compare only between sites with like neighbours, and to about 0.03 electron. In our tests an imbalance of under 0.2 electron followed the gradient poorly.", "Where the asymmetry is near 1, Vzz's sign and axis say little.", "The remaining notes are on the crystal's structure and ground state.", "Its volume ends 5% smaller than in the measured structure from which it began. The calculation leaves out thermal and zero-point expansion."]}, "run_times": {"this_property": ["r²SCAN+rVV10 single point with electric field gradients (42 atoms, 96 k-points): 27 s on 16 vCPUs (AMD EPYC).", "r²SCAN+rVV10 single point (42 atoms, 96 k-points): 37 s on 16 vCPUs (AMD EPYC).", "Together these used 17 vCPU-minutes."]}}